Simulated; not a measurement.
{"what": "the Si 2p XPS line, atom by atom", "series": ["the Si 2p line in this stack, by the atom's bonds and depth, with typical atoms of the commonest and the most unlike bondings"], "stack": "amorphous SiO₂ on monolayer MoS₂", "model": "The clean cell has 183 atoms and is 12.7 × 11.0 Å in the plane. It repeats 6 Å of monolayer MoS₂ and 16 Å of amorphous SiO₂, with no vacuum. The periodic stack alternates unstrained monolayer MoS₂ with amorphous SiO₂, whose outermost O atoms are 14 Å apart, across van der Waals gaps. The oxide's faces have 2.9 hydroxyl groups per nm². The oxide was melted and quenched alone, between flat walls, on the learned potential NEP89, and then annealed on the learned potential PET-MAD, while a restraint kept the film from polarising along the normal. This one was chosen from 8 that r²SCAN+rVV10 relaxed, by their energies, gaps, built-in fields and odd coordinations. r²SCAN+rVV10 aged it by keeping whichever of 84 local disturbances lowered it, and relaxed its atoms and its period. It is one model of many possible local structures.", "method": "XPS binding energies by ΔSCF in VASP 6.6.1, with plane waves to 420 eV and PAW potentials, in the screened hybrid HSE06, the meta-GGA r²SCAN and the GGA PBEsol, each self-consistent. A binding energy is the total energy with one core electron taken from one atom, less the ground state's, with the atoms held. The valence electrons relax about the hole. The hole is spherical and has no spin, and the other core electrons are frozen, so there are no multiplets, spin–orbit splittings, satellites or widths. The structures were relaxed beforehand in our DFT code's HSE06 with D3(BJ). The runs have the one k-point (¼, ¼, ¼). The electron leaves the cell, and the hole's periodic images are removed by this study's own solution of Komsa and Pasquarello's model, with the layers' calculated optical permittivities. That leaves a lone hole at its nearest interface, with the thick layer on each side going on for ever, and with any layer of under 8.5 Å between them as it is. No layer has free carriers. That model has 1.6 Å of vacuum on each side of the monolayer, which best fitted the calculated potential about holes in such stacks. The PAW files are H, Mo_sv, O, S_GW and Si_GW. VASP's warning from BRMIX comes once, as a charged cell's run starts from neutral atoms' densities, and is harmless there. Where mixing didn't settle, a run went on by direct minimisation, and any error from FEXCP is that first try's.", "known_errors": "Against measurements, this study's HSE06 values (r²SCAN's at metals) were off on average by 0.32 eV (28.4%) in 55 shifts of atoms at interfaces or defects (with the right sign in 50 of the 51 of 0.3 eV or more), 0.33 eV (12.1%) in 16 shifts between layers (with the right sign in 16 of the 16 of 0.3 eV or more) and 0.42 eV (42% of a typical shift of 1 eV) in 38 lines counted from another element's or from a metal's Fermi level. Our marks are 25% with nine right signs in ten for each of the first two groups, and 0.5 eV for the third. By those, the first misses. Without GeO₂'s values, whose miss led us to change Ge's PAW file, the first group was 0.29 eV (26.6%) off, and the first misses. 49 more measured values have no calculated one. A measured peak's assignment to a bonding is itself often inferred, and some were measured on another shell, as Ga's and Ge's 3d. Of the shifts in the first two groups, Si's 36 were 0.20 eV (10.8%) off. As a test of the frozen core, HSE06's shifts between gas molecules were set against all-electron ΔSCF in PySCF: Si 2p was, on average over 5 shifts, 0.26 eV (12%) too large. In r²SCAN, a cell of twice the area moved six shifts in three clean stacks by up to 0.04 eV (4% of a shift of 1 eV), and a 4 × 4 mesh of k-points by up to 0.01. A shift between two layers includes this model's interface dipole. Its error can only be judged from the band offsets, which have the functional's own error too. In our DFT code's HSE06 its barrier for holes from MoS₂ into amorphous SiO₂, as a mean over its interfaces, is 1.17 eV (30%) under one laboratory's measurement.", "conventions": "A shift is positive where the binding energy is higher, and counts from a layer's mean line in the clean stack: Si 2p from that of the amorphous SiO₂. A mean line is that of the layer's regular inner atoms, with their mean initial state and the mean screening of up to three of them. A shift's initial-state part is that of the core's Kohn–Sham level in the ground state, and its final-state part is the rest, which comes from how the hole is screened. Each binding energy is calculated as a difference from the same line in a gas, and put on an absolute scale by the measured Si 2p at 107.3 eV in SiH₄ (as given in Ozaki, arXiv:1607.05544, 2016). A shift uses no measured value. The valence edge of monolayer MoS₂ is the lone sheet's, at the layer's middle in the clean stack, in each functional's own bands, and a crystal's includes spin–orbit coupling. Its distance from this cell's last filled level is our DFT code's, with r²SCAN's for PBEsol. A measurement from the Fermi level is higher by that level's height over the edge. An IAO charge is an atom's charge in our DFT code's intrinsic atomic orbitals, in HSE06, without the hole. Atoms keep their numbers in the clean stack. A depth counts from the plane that divides two layers, which an interface's own atoms can lie on either side of. Interface 1 is monolayer MoS₂ under amorphous SiO₂. Interface 2 is monolayer MoS₂ over amorphous SiO₂.", "mean_lines": [{"line": "Si 2p", "layer": "amorphous SiO₂", "inner_atoms": 35, "of_which_a_hole_counts_in_the_mean": 3, "shift_eV": "the zero", "Si 2p binding energy from the valence edge of monolayer MoS₂, eV": {"HSE06": 102.32, "r²SCAN": 102.6, "PBEsol": 102.5}, "standard_deviation_of_their_initial_state_shifts_in_PBEsol_eV": 0.13, "slope_of_the_layer's_initial_state_shifts_along_z_in_PBEsol_eV_per_nm": 0.07, "part of the line that is screening by the other layers, in the continuum model, eV": -0.06}], "atoms_with_a_hole": [{"atom": "Si75", "place": "1.9 Å into the amorphous SiO₂ from interface 1", "bonds_angstrom": {"O163": 1.608, "O124": 1.614, "O98": 1.638, "O149": 1.642}, "iao_charge": 1.81, "Si 2p shift, eV": {"HSE06": -0.39, "r²SCAN": -0.38, "PBEsol": -0.35}, "parts_of_PBEsol's_shift_eV": {"initial_state": -0.12, "final_state": -0.23}}, {"atom": "Si72", "place": "7.3 Å into the amorphous SiO₂ from interface 1", "bonds_angstrom": {"O120": 1.607, "O165": 1.612, "O173": 1.626, "O170": 1.631}, "iao_charge": 1.84, "Si 2p shift, eV": {"HSE06": 0.09, "r²SCAN": 0.09, "PBEsol": 0.08}, "parts_of_PBEsol's_shift_eV": {"initial_state": 0.08, "final_state": 0.0}}, {"atom": "Si57", "place": "7.6 Å into the amorphous SiO₂ from interface 1", "bonds_angstrom": {"O92": 1.598, "O91": 1.613, "O172": 1.63, "O169": 1.635}, "iao_charge": 1.84, "Si 2p shift, eV": {"HSE06": 0.04, "r²SCAN": 0.04, "PBEsol": 0.03}, "parts_of_PBEsol's_shift_eV": {"initial_state": 0.03, "final_state": 0.0}}, {"atom": "Si66", "place": "7.1 Å into the amorphous SiO₂ from interface 2", "bonds_angstrom": {"O167": 1.611, "O102": 1.611, "O122": 1.612, "O145": 1.625}, "iao_charge": 1.84, "Si 2p shift, eV": {"HSE06": -0.08, "r²SCAN": -0.08, "PBEsol": -0.08}, "parts_of_PBEsol's_shift_eV": {"initial_state": -0.08, "final_state": 0.0}}], "agreement_of_the_functionals_on_those_shifts": {"margin": 0.1, "all methods": {"on_each_atom's_sign": {"agree": 1, "disagree": 0, "too_close_to_tell": 3}, "on_each_pair's_order": {"agree": 5, "disagree": 0, "too_close_to_tell": 1}}, "r²SCAN against HSE06": {"on_each_atom's_sign": {"agree": 1, "disagree": 0, "too_close_to_tell": 3}, "on_each_pair's_order": {"agree": 5, "disagree": 0, "too_close_to_tell": 1}, "mean_difference": 0.0025, "mean_absolute_difference_as_percent_of_the_mean_size": 1.7, "mean_absolute_difference_in_changes_between_atoms_as_percent_of_their_mean_size": 1.9}, "PBEsol against HSE06": {"on_each_atom's_sign": {"agree": 1, "disagree": 0, "too_close_to_tell": 3}, "on_each_pair's_order": {"agree": 5, "disagree": 0, "too_close_to_tell": 1}, "mean_difference": 0.005, "mean_absolute_difference_as_percent_of_the_mean_size": 10.0, "mean_absolute_difference_in_changes_between_atoms_as_percent_of_their_mean_size": 10.3}}, "PBEsol's initial-state shifts of all the Si atoms, with no hole": [{"layer": "amorphous SiO₂", "bonded_to": "four O", "atoms": 41, "mean_eV": -0.01, "range_eV": [-0.32, 0.3]}], "median minutes for one hole on 32 CPUs, with each functional starting from the last one's orbitals": {"PBEsol": 2.2, "r²SCAN": 2.8, "HSE06": 10.6}, "run_times": ["single points of the ground state in VASP, in PBEsol, then r²SCAN, then HSE06 (183 atoms): 2,381 s on 32 vCPUs (AMD EPYC).", "single points with a core hole in VASP, in PBEsol, then r²SCAN, then HSE06, 4 runs (183 atoms): 851 to 1,159 s each on 32 vCPUs (AMD EPYC, Intel Xeon)."]}